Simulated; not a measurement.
{"material": "Cmcm BaPd(010) on Im-3m Cs(110)", "family": "joints between two conductors", "design": {"substrate": "Cs", "film": "BaPd", "fit": 1}, "method": "One abrupt interface between two stoichiometric slabs in vacuum, at 0 K, with the film strained to the substrate. Indices are on the axes of each space group's standard setting. Each crystal was relaxed beforehand in r²SCAN+rVV10 in VASP. The learned potential PET-MAD ranked its faces and endings, and with D3 chose the arrangement, and but for magnetic metals and some other magnets set the film's thinning and inner displacements and each slab's far face, which DFT holds as they are. r²SCAN+rVV10 in our DFT code (PAW, 480 eV, dipole correction) relaxed up to 6 Å on each side of the interface, and the same atoms of each slab alone, for up to three pairs of endings. The values are those of the pair with the highest work of separation less the cost of its two cuts, which is the potential's less what the bare slabs gain in DFT.", "check_against_measurements": {"summary": "The works were compared with published values for 30 pairs. The 6 pairs of solid elements, whose values rest on estimated surface energies, were 0.27 J/m² off (root mean square), but the 24 of a metal on a carbide, nitride or boride, mostly measured as liquid drops and then raised by 28% (the median by which the solid metals' calculated surface energies exceed their liquids' measured surface tensions), were 1.3 J/m² too high on average, and their differences hardly beat predicting none (1.15 against 1.26 J/m²). The work functions of 41 faces, nearly all of elements, were 0.31 eV off, and 0.11 eV too low on average. Works between other compounds, and the distance, are unchecked. About a fifth of the library was added after this comparison: most of its magnets, ordered alloys and semimetals, every crystal of over 24 atoms, and those with Pr, Nd or a noble gas.", "properties": {"work of separation": {"bar": "missed, with an error in a change of 1.18 J/m², against a bar of 0.45 and 1.44 for predicting no change", "least_change_taken_as_resolved": "1.45 J/m²"}, "contact potential": {"bar": "missed, with an error in a change of 0.41 eV, against a bar of 0.30 and 0.82 for predicting no change", "least_change_taken_as_resolved": "0.45 eV"}}}, "warnings": ["Nothing tests how far the two crystals would react in time, or whether this interface could be grown. Other faces, endings or oxygen contents can give very different values."], "substrate": {"formula": "Cs", "space_group": "Im-3m", "lattice_lengths_A": [6.161, 6.161, 6.161], "face": "(110)", "cells_in_the_ending": 1, "outer_planes_before_relaxing": "Cs, Cs at 4.4 Å", "bare_work_function_eV": 2.15}, "film": {"formula": "BaPd", "space_group": "Cmcm", "lattice_lengths_A": [4.395, 11.812, 4.611], "face": "(010)", "cells_in_the_ending": 1, "outer_planes_before_relaxing": "Ba, Pd at 0.8 Å, Pd at 2.5 Å", "on_the_relaxed_bare_face": "each element's outermost atom lies at a depth of 0.0 Å for Ba and 1.0 Å for Pd", "note": "The lattice lengths are the unstrained crystal's, and the bare levels the strained film's.", "bare_work_function_eV": 2.12}, "fit": "4 cells of BaPd(010) on 3 of Cs(110), with [100] along [1-10], in 80.5 Å² and 41 atoms; the film is strained by +0.2% and −0.9% in the plane and +0.5% along its normal", "values": {"work_of_separation_J_per_m2": 0.23, "shortest_distance_across_A": 4.45, "contact_potential_eV": -0.03}, "standard_errors": {}, "definitions": {"work_of_separation_J_per_m2": "The energy to part the interface into two relaxed slabs, with the film still strained.", "shortest_distance_across_A": "The shortest distance between an atom of the substrate and one of the film.", "contact_potential_eV": "The film's work function less the substrate's, on the bare faces that join."}, "search": ["the learned potential PET-MAD, with D3's dispersion, relaxed 32 placings, and has a work of separation of 0.20 J/m² for this one", "BaPd ends, before relaxing and in one cell of its face, in Ba, Pd at 0.8 Å, Pd at 2.5 Å"], "other_endings": [], "bonding": "shortest distance across 4.45 Å (Ba–Cs, the film's atom first); contacts within 1.17 times their covalent radii and 0.7 Å of both atoms' shortest: Ba–Cs 11.2 per nm² at 4.45–5.17 Å", "structure": {"cell_A": [[-7.114, 5.03, 0.0], [-1.778, -10.06, 0.0], [0.0, 0.0, 34.56]], "symbols": "Cs Cs Cs Cs Cs Cs Cs Cs Cs Ba Pd Pd Ba Ba Pd Pd Ba Ba Pd Pd Ba Ba Pd Pd Ba Ba Pd Pd Ba Ba Pd Pd Ba Ba Pd Pd Ba Ba Pd Pd Ba", "substrate_atoms": 9, "positions_from_the_learned_potential_A": [[-3.56, -5.03, 6.57], [-1.78, -2.52, 10.92], [-3.49, -4.74, 14.98], [-5.33, -0.0, 6.57], [-3.56, 2.52, 10.92], [-5.71, -0.37, 15.14], [-7.11, 5.03, 6.57], [-7.11, -2.52, 10.92], [-1.82, -9.96, 15.14], [-2.62, -3.39, 27.99], [-3.06, -0.24, 27.01], [-4.4, -2.13, 25.5], [-1.29, -1.51, 24.66], [-4.4, -2.13, 22.08], [-1.29, -1.5, 21.27], [-2.62, -3.4, 19.72], [-6.63, 2.26, 18.79], [-1.73, -9.67, 27.99], [-2.17, -6.53, 27.01], [-3.51, -8.42, 25.5], [-7.51, -2.76, 24.66], [-3.51, -8.43, 22.09], [-7.51, -2.75, 21.26], [-1.73, -9.68, 19.68], [-5.75, -4.02, 18.81], [-6.17, -0.87, 27.99], [-6.62, 2.27, 27.01], [-0.84, -4.65, 25.5], [-4.85, 1.01, 24.66], [-0.84, -4.65, 22.08], [-4.85, 1.0, 21.24], [-6.17, -0.88, 19.66], [-3.05, -0.26, 18.79], [-5.28, -7.16, 27.99], [-5.73, -4.02, 27.01], [-7.07, -5.9, 25.5], [-3.96, -5.28, 24.66], [-7.07, -5.91, 22.08], [-3.95, -5.28, 21.28], [-5.28, -7.16, 19.74], [-2.15, -6.56, 18.81]], "relaxed_positions_A": [[-3.56, -5.03, 6.57], [-1.78, -2.52, 10.92], [-3.49, -4.74, 14.98], [-5.33, -0.0, 6.57], [-3.56, 2.52, 10.92], [-5.71, -0.37, 15.14], [-7.11, 5.03, 6.57], [-7.11, -2.52, 10.92], [-1.82, -9.96, 15.14], [-2.62, -3.39, 27.99], [-3.06, -0.24, 27.01], [-4.4, -2.13, 25.5], [-1.29, -1.51, 24.66], [-4.4, -2.13, 22.08], [-1.29, -1.5, 21.27], [-2.62, -3.4, 19.72], [-6.63, 2.26, 18.79], [-1.73, -9.67, 27.99], [-2.17, -6.53, 27.01], [-3.51, -8.42, 25.5], [-7.51, -2.76, 24.66], [-3.51, -8.43, 22.09], [-7.51, -2.75, 21.26], [-1.73, -9.68, 19.68], [-5.75, -4.02, 18.81], [-6.17, -0.87, 27.99], [-6.62, 2.27, 27.01], [-0.84, -4.65, 25.5], [-4.85, 1.01, 24.66], [-0.84, -4.65, 22.08], [-4.85, 1.0, 21.24], [-6.17, -0.88, 19.66], [-3.05, -0.26, 18.79], [-5.28, -7.16, 27.99], [-5.73, -4.02, 27.01], [-7.07, -5.9, 25.5], [-3.96, -5.28, 24.66], [-7.07, -5.91, 22.08], [-3.95, -5.28, 21.28], [-5.28, -7.16, 19.74], [-2.15, -6.56, 18.81]], "largest_force_eV_per_A": 0.071}, "run_times": ["structure search with the learned potential PET-MAD and D3 (41 atoms): 102 s on 16 vCPUs (AMD EPYC).", "r²SCAN+rVV10 relaxation of a slab in our DFT code, 3 runs (9 to 41 atoms): 32 to 88 s each on 16 vCPUs (AMD EPYC, Intel Xeon).", "r²SCAN+rVV10 single point of a slab in our DFT code, 3 runs (9 to 41 atoms): 26 to 337 s each on 16 vCPUs (AMD EPYC)."]}